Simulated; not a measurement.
{"formula": "Hf2Al", "space_group": "I4/mcm", "property": "electric field gradients and quadrupole couplings", "method": {"name": "r²SCAN", "program": "dft", "known_error": "In our tests on 74 crystals, 83 quadrupole couplings of various elements lay typically 10% from the measured ones, and within 25% four times in five, though small ones can be far off."}, "notes": ["The gradients are for atoms at rest. Vzz is the tensor's principal value of largest size. A coupling is the size of eQVzz/h, for the isotope's tabulated quadrupole moment Q (Stone, IAEA, INDC(NDS)-0833, 2021).", "Spin–orbit coupling is left out, which can move the gradients at and beside Hf. In our tests it moved some heavy elements' by next to nothing, and Bi's in Bi₂Se₃ by over half."], "caution": "Some of these results are doubtful; see the notes after them.", "structure": {"cell": {"a": 6.815, "c": 5.232}, "sites": [["Hf", "8h", 0.1513, 0.6513, 0], ["Al", "4a", 0, 0, 0.25]], "relaxed_in": "r²SCAN", "starting_structure": "a calculated one from the Materials Project"}, "values": {"sites": {"Hf": {"Vzz_1e21_V_per_m2": 11.5, "asymmetry": 0.74, "isotope": "177Hf", "quadrupole_coupling_size_MHz": 938, "highest_NQR_line_MHz": 189}, "Al": {"Vzz_1e21_V_per_m2": 1.4, "asymmetry": 0.0, "Vzz_axis": "along c (towards a neighbouring Al)", "isotope": "27Al", "quadrupole_coupling_size_MHz": 4.97, "highest_NQR_line_MHz": 1.49}}}, "ground_state": {"method": "r²SCAN", "program": "dft", "energy_above_hull_meV_per_atom": 37, "magnetic_order": "none"}, "notes_on_the_results": {"notes": ["By Löwdin's projections, Al's p orbital along the axis of Vzz holds 0.74 electrons, and the two across it 0.94 each on average. These counts move charge from anions to cations, so they compare only between sites with like neighbours, and to about 0.03 electron. In our tests an imbalance of under 0.2 electron followed the gradient poorly.", "At Hf, a coarser mesh of k-points may change the gradient by up to a quarter, or by 0.04 × 10²¹ V/m² where it is small."]}, "run_times": {"this_property": ["r²SCAN single point with electric field gradients (6 atoms, 16×16×16 k-mesh): 15 s on 16 vCPUs (AMD EPYC).", "r²SCAN single point with electric field gradients (6 atoms, 1,536 k-points): 16 s on 4 vCPUs (AMD EPYC).", "r²SCAN single point (6 atoms, 720 k-points): 12 s on 4 vCPUs (AMD EPYC).", "Together these used 5.9 vCPU-minutes."]}}